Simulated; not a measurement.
{"material": "perovskite CaTiO₃ with 2 Al for Ti and 1 O vacancy in 8 formula units, in the lowest arrangement found, stress-free", "wanted": "its permittivity, soft modes and gap, as a capacitor's dielectric", "series": ["perovskite ATiO₃ with 2 Al for Ti and 1 O vacancy in 8 formula units, in the lowest arrangement found, stress-free: A changes", "perovskite CaTiO₃ with 2 M for Ti and 1 O vacancy in 8 formula units, in the lowest arrangement found, stress-free: M changes"], "method": "Plane-wave PAW DFT in VASP 6.6.1 (a patched build, r10), at 0 K and without spin, in a neutral periodic cell, Ca₈Ti₆Al₂O₂₃. It has a cutoff of 600 eV, mostly the GW potentials, a correction for Pulay stress, and 8 k-points, moved a quarter of a step off Γ. The learned potential PET-MAD relaxed all 11 distinct arrangements of the added and missing atoms. It then searched for distortions from 188 shaken starts, and PBEsol relaxed its lowest 5 minima and went on from the lowest. The arrangements had two searches, of which the second and longer favoured symmetric ones, and replaced the first only if PBEsol put it 3 meV per formula unit lower. As the cell repeats, its added Al atoms form endless rows of sites under 4 Å apart. Each functional relaxed the atoms and the lattice itself, and went on downhill wherever a vibration at Γ was unstable, alone or with a strain, whose stiffness was taken from the learned potential. So only distortions with this cell's period were tried. Force constants are by central differences: along all 114 directions in PBEsol, and along the soft and polar ones (23 in r²SCAN+rVV10 and 18 in the LDA) in the others, with PBEsol's between the rest. Optical permittivities and Born charges are by perturbation theory, which VASP doesn't have for meta-GGAs. So each permittivity that is labelled r²SCAN+rVV10 has that functional's structure and forces, but PBEsol's optical part and Born charges on that structure. For fields of 1 MV/cm, the atoms are relaxed at fixed strain under the field's forces on their zero-field Born charges, with the symmetry that the field leaves. Gaps are on a finer mesh through Γ. A hybrid's is for the r²SCAN+rVV10 structure, as PBEsol's gap there plus the hybrid's change from it on a coarse mesh. The dielectric-dependent hybrid is PBE0 with its share of exact exchange set to 1 over PBEsol's mean optical permittivity there.", "definitions": "Permittivities are relative and at fixed strain, for one domain with classical ions at 0 K, and have no part from moving walls, hopping defects or carriers. a, b and c are the conventional axes of the ideal perovskite structure, as this cell deforms them. Where it shears them, values along a, b and c are along the three perpendicular directions that lie nearest to them. A mean is a third of the trace. A numerical range is for every force constant being 0.1 eV/Å² stiffer or softer, and a permittivity is given as over a value where a direction that carries a dipole is too flat to resolve. The permittivity between two fields is the change in electric displacement over the change in field, each applied to the relaxed cell. An axis's soft mode is the lowest transverse vibration that gives at least a tenth of the ions' permittivity along it, or else the one that gives most. Where several give about a tenth, a slight change in the forces can change which that is. A negative frequency is an imaginary one. A polar distortion is one that allows a polarisation which the ions on their ideal sites wouldn't, and may be only a dopant's off-centring. Shifts are from the nearest ideal sites, less the anions' mean shift. Their polarisation has no part from the electrons, and includes that of the atoms that move around a dopant or vacancy, which isn't ferroelectricity. Space groups hold within 0.012 Å, and coordinations are Hoppe's effective ones. A cell's framework is the bonds of the cations on Ti's sites, up to 1.3 times each one's mean length. The cell counts as its phase while it keeps most of the ideal framework's bonds, gains few others, and keeps roughly its shape, so it may be tilted, distorted, or rebuilt around a dopant.", "known_errors": ["Against measurements, where the first method is judged by marks that were set beforehand. In these checks alone, a cell with any polar distortion counts as having a 1/ε of 0, since none of the measured crystals is ferroelectric.", "1/ε of titanates and KTaO₃ at room temperature, in r²SCAN+rVV10, PBEsol and the LDA: 5 values are off by a mean 46%, 61% and 32%, or with signs −43%, −61% and −12% (mark 20%). That misses. Scored again afterwards, with each polar cell's own permittivity: 5 values are off by a mean 36%, 42% and 32%, or with signs −33%, −41% and −12%.", "1/ε of rutile, titanates and BaZrO₃ under 50 K, in r²SCAN+rVV10, PBEsol and the LDA: 6 values are off by a mean 32%, 49% and 31%, or with signs −27%, −49% and −2.7% (mark 20%). That misses.", "1/ε between undoped oxides or their axes, in r²SCAN+rVV10, PBEsol and the LDA: 20 changes are off by 23%, 24% and 26% of their mean size (mark 50%); the sign is right in 20, 20 and 20 of 20 (mark 80%). That passes. Scored again afterwards, with each polar cell's own permittivity: 20 changes are off by 24%, 26% and 26% of their mean size; the sign is right in 20, 19 and 20 of 20.", "1/ε with doping or alloying, in rutile, perovskites and MgO, where Al in rutile has only a sign, in r²SCAN+rVV10, PBEsol and the LDA: 7 changes are off by 132%, 122% and 136% of their mean size (mark 50%); the sign is right in 8, 5 and 7 of 10 (mark 80%). That misses. Scored again afterwards, with each polar cell's own permittivity: 7 changes are off by 62%, 72% and 63% of their mean size; the sign is right in 8, 6 and 7 of 10.", "Whether a crystal, alloy or strained film is ferroelectric when cold, in r²SCAN+rVV10, PBEsol and the LDA: it's right in 17, 15 and 17 of 19 (mark 80%). That passes.", "SrTiO₃'s permittivity between ±1 MV/cm at room temperature, from a fit that is probably extrapolated, and which of two directions in rutile a field lowers more, in r²SCAN+rVV10, PBEsol and the LDA: 1 value is off by 39%, 54% and 17%, or with signs 39%, 54% and 17% (mark 30%); the sign is right in 1, 1 and 1 of 1 (mark 100%). That misses.", "Undoped oxides' soft modes at room temperature, in r²SCAN+rVV10, PBEsol and the LDA: 11 values are off by a mean 17%, 27% and 15%, or with signs −14%, −27% and −9% (mark 15%). That misses.", "Undoped oxides' lattice constants at room temperature, in r²SCAN+rVV10, PBEsol and the LDA: 12 values are off by a mean 0.2%, 0.3% and 1.2%, or with signs −0.2%, −0.3% and −1.2% (mark 0.5%). That passes.", "Undoped oxides' optical permittivity, which for the first method is PBEsol's on its structure, in r²SCAN+rVV10, PBEsol and the LDA: 7 values are off by a mean 15%, 16% and 15%, or with signs 15%, 16% and 15% (mark 10%). That misses.", "Undoped oxides' gaps, mostly optical ones, in HSE06, the dielectric-dependent hybrid, r²SCAN+rVV10, PBEsol and the LDA: 18 values are off by a mean 8%, 6%, 29%, 42% and 40%, or with signs −2.6%, 3.0%, −29%, −42% and −40% (mark 10%); 11 changes are off by 38%, 20%, 38%, 48% and 43% of their mean size (mark 50%); the sign is right in 10, 11, 10, 9 and 10 of 11 (mark 80%). That passes.", "Undoped CaTiO₃'s permittivity in r²SCAN+rVV10 is about 290 to 590 along its axes, against a measured 170 at room temperature (quoted by Železný and others).", "A ferroelectric cell's permittivity is that of one frozen domain. So a dopant or strain that makes it more polar can lower it here, and yet raise it at room temperature, by bringing the Curie point nearer. No such permittivity has a check against measurements.", "A finer k-mesh moved a soft mode's force constant by up to 0.1 eV/Å² in rutile, anatase and SrTiO₃, which is about 3% of a permittivity of 100, and 30% of one of 1,000. Equivalent axes can differ by as much. Four cases were repeated whole on finer meshes, which moved their gaps by under 1%.", "In the first 63 repeats in Quantum ESPRESSO, with other potentials, PBEsol's 1/ε differed by a median 3%. Soft crystals differed more: KTaO₃'s permittivity was about 330 here and 2,500 there, and BaO's 109 and 75.", "A doped cell is one arrangement, and not an average over them. So the arrangement, and the cell's shape, can decide the sign of a change, and of a trend with the share.", "The learned potential slightly favours polar forms. Of the first 135 cells that were searched again from another seed, two ended lower, by 1 and 4 meV per formula unit. "], "doubts": ["Some of these results are doubtful; see the notes after them."], "static_permittivity_along_a_b_c": {"r²SCAN+rVV10": [284, 64.1, 73.5], "PBEsol": [222, 66.1, 81.0], "LDA": [148, 52.4, 61.2]}, "mean_static_permittivity": {"r²SCAN+rVV10": 140, "PBEsol": 123, "LDA": 87.3}, "principal_static_permittivities": {"r²SCAN+rVV10": [60.6, 75.7, 285], "PBEsol": [63.4, 82.1, 224], "LDA": [50.5, 62.5, 149]}, "optical_permittivity_along_a_b_c": {"PBEsol on the r²SCAN+rVV10 structure": [5.62, 5.49, 5.52], "PBEsol": [5.58, 5.47, 5.51], "LDA": [5.63, 5.48, 5.52]}, "along a (the most polarisable axis in PBEsol)": {"static_permittivity's_numerical_range": {"r²SCAN+rVV10": [230, 401], "PBEsol": [189, 285], "LDA": [133, 174]}, "permittivity_between_fields_of_±1_MV_per_cm": {"r²SCAN+rVV10": 147, "PBEsol": 162, "LDA": 115}, "polarisation_gained_in_each_field_uC_per_cm2": {"r²SCAN+rVV10": [11.39, 14.42], "PBEsol": [9.92, 18.62], "LDA": [9.12, 11.12]}, "energy_stored_in_each_field_J_per_cm3": {"r²SCAN+rVV10": [4.61, 5.22], "PBEsol": [4.1, 5.82], "LDA": [4.05, 4.96]}}, "soft_mode_along_a_b_c_per_cm": {"r²SCAN+rVV10": [50, 221, 139], "PBEsol": [52, 123, 133], "LDA": [57, 131, 202]}, "its_share_of_the_ions'_permittivity": {"r²SCAN+rVV10": [0.56, 0.12, 0.16], "PBEsol": [0.39, 0.16, 0.12], "LDA": [0.27, 0.12, 0.12]}, "the_cell's_lowest_and_highest_optical_vibration_per_cm": {"PBEsol": [52, 891]}, "gap_eV": {"r²SCAN+rVV10": 2.64, "PBEsol": 2.3, "LDA": 2.32, "HSE06": 3.81, "dielectric-dependent hybrid": 3.91}, "dielectric-dependent_hybrid's_share_of_exact_exchange": 0.18, "space_group": {"r²SCAN+rVV10": "P1, with a polar distortion", "PBEsol": "P1, with a polar distortion", "LDA": "P1, with a polar distortion"}, "a_b_c_A": {"r²SCAN+rVV10": [3.805, 3.769, 3.778], "PBEsol": [3.808, 3.764, 3.776], "LDA": [3.769, 3.727, 3.741]}, "angles_deg": {"r²SCAN+rVV10": [90.1, 89.6, 90.0], "PBEsol": [90.1, 89.3, 89.9], "LDA": [90.1, 89.2, 89.9]}, "volume_per_formula_unit_A3": {"r²SCAN+rVV10": 54.17, "PBEsol": 54.12, "LDA": 52.55}, "mean_polar_shift_of_Ti_along_a_b_c_A": {"r²SCAN+rVV10": [0.01, -0.019, -0.004], "PBEsol": [0.024, -0.02, -0.007], "LDA": [0.009, -0.02, -0.008]}, "polarisation_of_the_ions'_shifts_by_formal_charges_uC_per_cm2": {"r²SCAN+rVV10": 2.8, "PBEsol": 4.1, "LDA": 2.7}, "mean_angle_at_the_anions_that_join_octahedra_deg": {"r²SCAN+rVV10": 156.1, "PBEsol": 155.2, "LDA": 154.5}, "what_explains_them_in_r²SCAN+rVV10": {"by_element": {"Ca": {"mean_bond_A": 2.477, "shortest_bond_A": 2.281, "coordination": 7.7, "largest_shift_A": 0.22, "mean_PBEsol_born_charge_along_a_b_c_e": [2.53, 2.39, 2.42]}, "Ti": {"mean_bond_A": 1.948, "shortest_bond_A": 1.91, "coordination": 6.0, "largest_shift_A": 0.05, "mean_PBEsol_born_charge_along_a_b_c_e": [6.92, 6.37, 6.37]}, "Al": {"mean_bond_A": 1.841, "shortest_bond_A": 1.752, "coordination": 4.9, "largest_shift_A": 0.19, "mean_PBEsol_born_charge_along_a_b_c_e": [2.09, 3.98, 4.02]}, "O": {"largest_shift_A": 0.49, "mean_PBEsol_born_charge_along_a_b_c_e": [-2.87, -2.84, -2.85]}}, "framework's_bonds": {"ideal": 46, "lost": 0, "new": 0}, "cations_on_the_sites_beside_each_anion_vacancy": ["Al Al"], "valence_edge": {"over_the_mean_potential_at_the_oxygen_cores_eV": 122.08, "elements'_shares": {"O": 0.95}}, "conduction_edge": {"over_the_mean_potential_at_the_oxygen_cores_eV": 124.72, "elements'_shares": {"Ti": 0.95}}}, "changes": {"from": "perovskite CaTiO₃, stress-free", "1000 over the mean static permittivity": {"r²SCAN+rVV10": 5.1, "PBEsol": 7.9, "LDA": 6.3, "methods_agree_on_the_sign": "yes", "note": "In PBEsol this change is only an estimate, since a direction in the cell that it's compared with is too flat to resolve. With a force constant of 0.02 eV/Å² there, 1000 over that cell's permittivity is 0.2, but it could be from 0 to 0.9."}, "the permittivity between fields of ±1 MV/cm along the most polarisable axis": {"r²SCAN+rVV10": -44.0, "PBEsol": -46.0, "LDA": -34.0, "methods_agree_on_the_sign": "yes"}, "the gap, in eV": {"r²SCAN+rVV10": -0.2, "PBEsol": -0.13, "LDA": -0.1, "HSE06": -0.16, "dielectric-dependent hybrid": 0.05, "methods_agree_on_the_sign": "no"}}, "r²SCAN+rVV10_structure": {"cell_A": [[7.609, 0.002, 0.029], [0.002, 7.537, -0.007], [0.029, -0.007, 7.556]], "fractional_positions": {"Ca": "0.9828 0.0028 0.9782; 0.9812 0.0027 0.4810; 0.0258 0.5018 0.0110; 0.0124 0.4949 0.5213; 0.4888 0.9969 0.9928; 0.4775 0.9926 0.4871; 0.5168 0.4966 0.0170; 0.5204 0.5010 0.5125", "Ti": "0.2542 0.2493 0.2492; 0.2488 0.7478 0.2519; 0.2547 0.7460 0.7496; 0.7477 0.2490 0.2471; 0.7538 0.7479 0.2487; 0.7460 0.7487 0.7489", "Al": "0.2266 0.2510 0.7556; 0.7737 0.2552 0.7540", "O": "0.2911 0.2819 0.9933; 0.9997 0.2051 0.2210; 0.2988 0.9992 0.2278; 0.2383 0.2143 0.5101; 0.9999 0.2803 0.7879; 0.2533 0.0084 0.7871; 0.2917 0.7137 0.9994; 0.9995 0.7954 0.2032; 0.1963 0.4994 0.2760; 0.2031 0.7841 0.4997; 0.9992 0.7254 0.7910; 0.2801 0.4904 0.7131; 0.7056 0.2156 0.9896; 0.4998 0.2979 0.2776; 0.7120 0.9990 0.2875; 0.7684 0.2825 0.5063; 0.7620 0.0089 0.7180; 0.7052 0.7806 0.9965; 0.4988 0.7093 0.2911; 0.7864 0.4993 0.2042; 0.7978 0.7145 0.4964; 0.4999 0.7706 0.6963; 0.7020 0.4897 0.7711"}}, "notes_on_the_results": {"doubts": ["In r²SCAN+rVV10 and PBEsol a vibration that carries a dipole is so soft that the static permittivity along a (the most polarisable axis in PBEsol) is uncertain by more than 20%.", "In PBEsol a field of 1 MV/cm seems to switch the cell to another polarisation or form, which may even lie slightly lower, so the permittivity between the fields includes that jump, and may not be reversible.", "In r²SCAN+rVV10, PBEsol and the LDA the cell is polar, so its permittivity may be a frozen ferroelectric's, and far from that at room temperature."]}, "run_times": ["a search with the learned potential PET-MAD (39 atoms): 151 s on 16 vCPUs (Intel Xeon).", "a search with the learned potential PET-MAD (39 atoms): 295 s on 32 vCPUs (AMD EPYC).", "PBEsol relaxation in VASP, 6 runs (39 atoms): 211 to 377 s each on 32 vCPUs (AMD EPYC, Intel Xeon).", "PBEsol forces on displaced atoms in VASP, 13 runs (39 atoms): 1,169 to 2,001 s each on 32 vCPUs (AMD EPYC).", "r²SCAN+rVV10 relaxation in VASP (39 atoms): 1,079 s on 32 vCPUs (AMD EPYC).", "PBEsol permittivity and Born charges by perturbation theory in VASP, 2 runs (39 atoms): 790 to 933 s each on 32 vCPUs (AMD EPYC).", "r²SCAN+rVV10 forces on displaced atoms in VASP, 11 runs (39 atoms): 585 to 1,114 s each on 32 vCPUs (AMD EPYC, Intel Xeon).", "r²SCAN+rVV10 relaxation under constant forces in VASP, 4 runs (39 atoms): 1,155 to 1,667 s each on 32 vCPUs (AMD EPYC).", "r²SCAN+rVV10 levels on a fine mesh in VASP (39 atoms): 634 s on 32 vCPUs (AMD EPYC).", "PBEsol relaxation under constant forces in VASP, 2 runs (39 atoms): 311 to 490 s each on 32 vCPUs (AMD EPYC, Intel Xeon).", "PBEsol levels on a fine mesh in VASP, 2 runs (39 atoms): 531 to 561 s each on 32 vCPUs (AMD EPYC, Intel Xeon).", "LDA relaxation in VASP (39 atoms): 518 s on 32 vCPUs (AMD EPYC).", "LDA forces on displaced atoms in VASP, 3 runs (39 atoms): 160 to 1,727 s each on 32 vCPUs (AMD EPYC, Intel Xeon).", "LDA permittivity and Born charges by perturbation theory in VASP (39 atoms): 697 s on 32 vCPUs (AMD EPYC).", "LDA relaxation under constant forces in VASP, 2 runs (39 atoms): 261 to 335 s each on 32 vCPUs (AMD EPYC).", "LDA levels on a fine mesh in VASP (39 atoms): 324 s on 32 vCPUs (AMD EPYC).", "HSE06 single point in VASP (39 atoms): 1,023 s on 32 vCPUs (Intel Xeon).", "dielectric-dependent hybrid single point in VASP (39 atoms): 664 s on 32 vCPUs (Intel Xeon)."]}